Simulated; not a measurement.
{"formula": "Sr2Cu(BO3)2", "space_group": "P2_1/c", "property": "band gap and magnetic moments under pressure", "method": {"name": "r²SCAN, from cells of slightly less and more volume with the shape and atoms relaxed, at 0 K", "program": "dft", "known_error": "In our tests of r²SCAN on nine mostly stiff crystals without moments, the gap's dE/d ln V was on average 1.0 eV from the measured one and its dE/dP 7 meV per GPa, though a soft crystal's error per GPa can be many times that, and those tests say nothing of a magnet's slopes."}, "notes": ["The remaining notes are on the crystal's structure and ground state.", "r²SCAN can choose the wrong magnetic order, or give one to a crystal that really has none."], "caution": "Some of these results are doubtful; see the notes after them.", "values": {"gap_slope_with_pressure_meV_per_GPa": 1.5, "gap_slope_with_log_volume_eV": -0.11, "least_direct_gap_slope_with_log_volume_eV": -1.58, "log_moment_slope_with_log_volume": 0.04, "hydrostatic_bulk_modulus_GPa": 77.3}, "structure": {"cell": {"a": 5.727, "b": 8.822, "c": 6.011, "beta": 116.65}, "sites": [["Sr", "4e", 0.3287, 0.1047, 0.6614], ["Cu", "2a", 0, 0, 0], ["B", "4e", 0.1971, 0.7481, 0.3396], ["O", "4e", 0.0353, 0.1864, 0.1853], ["O", "4e", 0.2058, 0.5941, 0.8186], ["O", "4e", 0.4116, 0.6632, 0.3846]], "relaxed_in": "r²SCAN", "starting_structure": "a measured one from the Crystallography Open Database"}, "ground_state": {"method": "r²SCAN", "program": "dft", "energy_above_hull_meV_per_atom": 0, "band_gap_eV": 1.56, "magnetic_order": "ferromagnetic", "kind_of_order_is_decided_in_this_method": false}, "notes_on_the_results": {"notes": ["With 2% less and more volume (steps of 0.02 in ln V), and the shape and atoms relaxed, in the same magnetic order, the pressure changes by +1.61 and −1.48 GPa, which is a bulk modulus of 77.3 GPa. Each 1% of volume changes a by 0.67%, b by −0.01% and c by 0.56%, and the angles too.", "The r²SCAN gap changes by +1 meV when squeezed and by −3 meV when stretched, so dE/d ln V is −0.11 eV and dE/dP is 1.5 meV per GPa. The two sides differ, so that slope is rough.", "The least direct gap changes by +31 meV when squeezed and by −32 meV when stretched, so its dE/d ln V is −1.58 eV and its dE/dP is 20.4 meV per GPa.", "The integral of the spin density's size, which is 0.10 μB per atom, changes by −0.09% when squeezed and by +0.09% when stretched, so d ln m/d ln V is 0.04. The net moment doesn't change.", "A slope of under 1 eV in the volume is within the method's error, so even its sign is unsure.", "The remaining notes are on the crystal's structure and ground state.", "The magnetic order is undecided, since the lowest states are too close to rank with confidence.", "The gap depends on the order: in r²SCAN and on the same k-points, another state, with opposed spins and no net moment, has a gap that is 0.13 eV wider.", "Without a U, the gap in r²SCAN of a compound with moments on an open d shell can be several times too narrow."]}, "run_times": {"this_property": ["r²SCAN relaxation in a fixed cell, 7 runs (22 atoms, 144 k-points, spin-polarised): from 30 s (3 steps) to 53 s (5 steps) on 16 vCPUs (AMD EPYC), summing to 4.6 min.", "r²SCAN single point with band energies, 3 runs (22 atoms, 144 k-points, bands at 69 k-points, spin-polarised): 26 to 30 s each on 16 vCPUs, summing to 83 s.", "Together these used 96 vCPU-minutes."]}}